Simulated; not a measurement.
{"step": "Ru(dmpd)* → Ru* + dmpd*", "abbreviations": {"dmpd": "2,4-dimethylpentadienyl, C7H11"}, "face": "Ru(0001)", "about": "Part of a network of reactions for the thermal atomic layer deposition of Ru on itself. The slab was cut from the crystal at rev-vdW-DF2's lattice (a = 2.711, c = 4.276 Å), and is 6.4 Å thick, with its lowest 50% of atoms held. In rev-vdW-DF2's tests of this slab with Cl, CO and an adatom, a finer k-mesh than the energies' moved an energy of adsorption by up to 0.01 eV (0.5%), a wider cell (where the site was the same) by 0.01 eV (0.6%), and more held layers by 0.07 eV (3.3%), where the percentages are of those energies' mean size.", "method": "Plane-wave PAW DFT in our DFT code. rev-vdW-DF2 made the structures and vibrations, from starts that learned potentials proposed, and r²SCAN+rVV10, optB88-vdW and RPBE are single points on those structures. optB88-vdW is close kin to rev-vdW-DF2, so their agreement shows little, and RPBE has no dispersion, so it binds large fragments too weakly. A star marks what is adsorbed. Each fragment is alone in its cell on a clean face, where a film that grows is crowded and rough. Energies are electronic, with no zero-point energy unless they say so. The slab is Ru64, with its lowest 32 atoms held, in a cell of 1.02 nm² by 25 Å, with a dipole correction. Its k-mesh is 2×2 shifted for structures and 3×3 shifted for energies, which are extrapolated from a Gaussian smearing of 0.2 eV. Each energy had a search for lower electronic states. rev-vdW-DF2's also tested for a magnet, and the other methods have spin only where it found one. Wavenumbers are with the slab held still, so by the reduced mass the stretch of a bond to one of its atoms is too low, by up to about half where that atom is much the lighter. Reactants and products are each at their lowest found, and apart, from runs that aren't among those timed here. Atoms count as bonded within 1.22 times the sum of their covalent radii plus 0.1 Å, and hollows of different stacking aren't told apart.", "search": "The learned potential PET-MAD began 32 scans, and refined the lowest, which it also tried at 24 other places. Another learned potential climbed from 32 copies of the lowest tops. DFT tried 2 of the lowest paths, and a lower one may exist. Moves between sites and conformers are taken to be faster than the step. One calculator jumped between all these structures, which is the likely cause of any warning on its trajectory's energy.", "known_errors": ["Against 15 barriers of small molecules on Ru, Rh, Ir and NiAl, derived from measurements (three are those of functionals that match molecular beams, one of them RPBE), the mean absolute error was 0.41 eV (46% of the mean size) in rev-vdW-DF2, 0.50 (55%) in r²SCAN+rVV10, 0.35 (39%) in optB88-vdW and 0.16 (18%) in RPBE. On average rev-vdW-DF2 put the 7 from the gas 0.56 eV (77%) too low, the 5 splittings on the surface 0.29 eV (31%) too low and the 3 recombinations 0.28 eV (22%) too high. In rev-vdW-DF2, 29 differences between them of over 0.2 eV (0.87 on average) were 58% off, and 86% had the right sign. So rev-vdW-DF2 missed our pass mark (0.2 eV and 25%, with differences under 50% off and 85% right in sign). RPBE met it. Trends between faces are barely tested. No measured case had a halogen, a precursor or a large ligand, or was on Mo or a silicide.", "In all 26 whole reactions that were checked against tabulated enthalpies (of metal halides, carbonyls and RuO₄), all four methods put the way from the gaseous precursor to the film too far uphill, by a mean 1.6 to 1.9 eV a molecule (47% to 57% of the mean size). Their spread doesn't show this error, and how it's shared among the steps is unknown.", "A random 162 steps were searched again on PET-MAD alone, about three times as hard and from another seed. In rev-vdW-DF2 its top was over 0.1 eV lower (about 14% of a typical barrier) in 24, and that much higher in 11. Only 10 of the lower ones were converged saddles that lead to the products, and those were at most 0.5 eV lower.", "As a test of the program alone, VASP made r²SCAN+rVV10 single points on the same structures for 1099 steps of smaller fragments without spin. Its barriers differed from our DFT code's by a mean 0.004 eV (0.6% of their mean size), and by at most 0.03."], "outcome": "The top is a saddle that was converged on DFT's forces, with a negative curvature along its mode. DFT relaxations from its two sides gave the structures before and after it. Those could stop at 0.05 eV/Å, so either may be a shelf and no true minimum.", "reaction_energy_eV": {"rev-vdW-DF2": -0.34, "r²SCAN+rVV10": -0.37, "optB88-vdW": -0.2, "RPBE": 0.05, "range": "0.42 eV, 175% of their mean size (0.17 eV without RPBE)", "signs": "differ, but only by RPBE's"}, "in_rev-vdW-DF2": {"apart": {"Ru(dmpd)*": "Ru to 4 Ru; C to 1 Ru; C to 3 Ru", "Ru*": "Ru to 3 Ru", "dmpd*": "C to 3 Ru (×2); C to 1 Ru (×3); H to 1 Ru"}, "along_the_path": {"before": {"eV_against_the_top_on_the_structures_mesh": -0.43, "parting_Ru1–C12_Å": 2.12, "bonded": "Ru to 3 Ru; C to 2 Ru (×2); C to 1 Ru (×2); H to 1 Ru"}, "top": {"eV_against_the_top_on_the_structures_mesh": 0.0, "parting_Ru1–C12_Å": 2.88, "bonded": "Ru to 4 Ru; C to 2 Ru (×2); C to 1 Ru (×3); H to 1 Ru"}, "after": {"eV_against_the_top_on_the_structures_mesh": -0.08, "parting_Ru1–C12_Å": 3.42, "bonded": "Ru to 3 Ru; C to 2 Ru (×2); C to 1 Ru (×3); H to 1 Ru"}}, "at_the_top": {"bonds_to_the_slab_Å": {"Ru1–Ru(s)": [2.32, 2.33, 2.73, 2.96], "C2–Ru(s)": [2.23, 2.43], "C5–Ru(s)": [2.15], "C10–Ru(s)": [2.3, 2.35], "H11–Ru(s)": [1.94], "C12–Ru(s)": [2.26], "C13–Ru(s)": [2.17]}, "own_bonds_Å": {"C2–C5": 1.45, "C5–C6": 1.51, "C5–C10": 1.48, "C10–H11": 1.16, "C10–C12": 1.45, "C12–C13": 1.5, "C12–C16": 1.51}, "bader_charge_e": -0.64, "bader_charges_e": {"Ru1": 0.0, "C2": -0.23, "C5": -0.07, "C6": 0.03, "C10": -0.19, "C12": -0.08, "C13": -0.17, "C16": -0.02}, "work_function_eV": {"clean": 5.3, "with_it": 3.9}, "d_band_centre_of_the_bonded_atoms_when_clean_eV": -1.46, "largest_move_of_a_slab_atom_Å": 0.21, "wavenumbers_cm-1": "27i 101 106 121 131 176 186 205 224 240 264 304 313 326 373 416 441 498 522 561 597 714 745 836 909 941 956 974 984 1000 1033 1046 1084 1136 1187 1218 1270 1327 1339 1349 1359 1366 1386 1411 1423 1488 2307 2590 2592 2889 2891 2902 2947 2977 2989 3001 3011", "structure_Å": "Ru1 0.00 0.00 1.75; C2 4.60 0.01 1.91; H3 3.64 0.60 2.01; H4 5.43 0.55 2.39; C5 4.55 -1.42 2.18; C6 5.60 -2.04 3.07; H7 5.28 -1.98 4.13; H8 6.56 -1.52 2.97; H9 5.75 -3.10 2.83; C10 3.34 -2.22 1.88; H11 3.61 -3.34 1.92; C12 1.96 -2.04 2.29; C13 1.10 -3.25 2.17; H14 0.12 -3.13 2.65; H15 1.60 -4.16 2.55; C16 1.66 -1.07 3.41; H17 2.24 -0.14 3.39; H18 0.55 -0.84 3.52; H19 1.84 -1.57 4.38; Ru(s) -0.67 -1.39 0.01; Ru(s) -1.87 1.10 0.09; Ru(s) 2.12 -1.31 0.16; Ru(s) 0.90 1.28 0.04; Ru(s) 4.91 -1.22 0.07; Ru(s) 3.55 1.11 0.02; Ru(s) 3.57 -3.61 0.00; Ru(s) 0.80 -3.62 0.05"}}, "run_times": ["a search for a fragment's poses with the learned potential PET-MAD (83 atoms): 291 s on 16 vCPUs (AMD EPYC).", "a search for a step's saddles with the learned potential PET-MAD, 2 runs (83 atoms): 1,233 to 1,846 s each on 16 vCPUs (AMD EPYC).", "rev-vdW-DF2 search for a saddle and its ends in our DFT code, with the learned potential PET-MAD choosing the steps, 2 runs (83 atoms): 561 to 953 s each on 16 vCPUs (AMD EPYC).", "rev-vdW-DF2 relaxation of a slab in our DFT code (64 atoms): 29 s on 16 vCPUs (AMD EPYC).", "rev-vdW-DF2 single point on a slab in our DFT code, with a search for lower electronic states, 3 runs (64 to 83 atoms): 18 to 319 s each on 16 vCPUs (AMD EPYC).", "r²SCAN+rVV10 single point on a slab in our DFT code, with a search for lower electronic states, 2 runs (64 to 83 atoms): 115 to 133 s each on 16 vCPUs (AMD EPYC).", "optB88-vdW single point on a slab in our DFT code, with a search for lower electronic states, 2 runs (64 to 83 atoms): 35 to 54 s each on 16 vCPUs (AMD EPYC).", "RPBE single point on a slab in our DFT code, with a search for lower electronic states, 2 runs (64 to 83 atoms): 31 to 46 s each on 16 vCPUs (AMD EPYC).", "searches for saddles and their ends with a learned potential, and not DFT (83 atoms): 17 s on one shared H100.", "rev-vdW-DF2 force constants of an adsorbate by finite differences in our DFT code, 4 runs (83 atoms): 333 to 487 s each on 16 vCPUs (AMD EPYC)."]}